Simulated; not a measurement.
{"formula": "TlSrSbI6", "space_group": "P312", "property": "orbital make-up of the electronic states", "method": {"name": "r²SCAN+rVV10, with Löwdin's projections of the states", "program": "our DFT code", "known_error": "In our tests on 61 crystals, our DFT code and VASP agreed within 0.05 eV on a centre and 1 point on a share nine times in ten, but another choice of orbitals often changes a share by 10 to 60% of itself, and typically moves a centre by 0.1 eV, or by 0.3 for an early metal's d and 0.7 for a metal's p."}, "notes": ["Our DFT code projects the states on free atoms' orbitals, made orthogonal by Löwdin's method, and our own script averages over energy, so counts and shares are approximate.", "A shell's centre is the mean energy of the middle 80% of its filled states, over all its element's atoms, and its marks are the means around their 10% and 90% points. Its count includes its share of the bonds, so a formally empty shell has one too.", "Energies are from the valence-band top, and states are counted down to −17 eV. A shell may have gaps between its marks, so its centre is a mean and needn't be a level. Weight in a distant band can pull a mark far out, and the centre too.", "The shares of the highest filled and the lowest empty state are means over any states that are degenerate with them. Those within 0.3 eV can differ, since a flatter band nearby can outweigh that state.", "The rest of the states lies in shells that aren't named, such as most elements' outer s, or in no orbital, as between the atoms. Most metals' empty p shells aren't projected on, so their neighbours' counts and shares take in part of that weight.", "The empty d shell of Sr is projected on for the shares, and not for the counts.", "The d shell of Sr is wide enough to take in part of the neighbours' states, so its weight in the filled states can be too high.", "These states are calculated without spin–orbit coupling, which would split I 5p, Sb 5p and Tl 6p.", "The remaining notes are on the crystal's structure and ground state.", "Without spin–orbit coupling, the gap in r²SCAN+rVV10 of a halide of Tl or Pb is typically about 10% too narrow.", "With spin–orbit coupling a gap in r²SCAN+rVV10 is usually too narrow, so it needn't be nearer the real one than the gap without."], "values": {"filled_shells": {"Tl 6s": {"electrons_per_atom": 2.0, "centre_eV": -4.19, "lower_mark_eV": -5.1, "upper_mark_eV": -0.7}, "Tl 6p": {"electrons_per_atom": 1.0, "centre_eV": null, "lower_mark_eV": null, "upper_mark_eV": -1.4}, "Sb 5s": {"electrons_per_atom": 2.0, "centre_eV": -8.31, "lower_mark_eV": -12.4, "upper_mark_eV": -0.9}, "Sb 5p": {"electrons_per_atom": 2.4, "centre_eV": null, "lower_mark_eV": null, "upper_mark_eV": -2.9}, "I 5p": {"electrons_per_atom": 5.4, "centre_eV": -1.68, "lower_mark_eV": -3.4, "upper_mark_eV": -0.8}}, "shares_within_0.3_eV_of_the_valence_band_top_percent": {"I 5p": 71, "Tl 6s": 12, "Sb 5s": 11, "Sr 4d": 3, "Sb 5p": 1, "Tl 6p": 1, "the rest": 1}, "shares_within_0.3_eV_of_the_conduction_band_bottom_percent": {"Sb 5p": 49, "I 5p": 24, "Tl 6p": 15, "Sr 4d": 1, "the rest": 10}, "shares_of_the_highest_filled_state_percent": {"I 5p": 69, "Tl 6s": 15, "Sb 5s": 12, "Sr 4d": 3, "the rest": 2}, "shares_of_the_lowest_empty_state_percent": {"Sb 5p": 48, "I 5p": 21, "Tl 6p": 21, "the rest": 9}}, "structure": {"cell": {"a": 8.022, "c": 7.325}, "sites": [["Tl", "1a", 0, 0, 0], ["Sr", "1d", "1/3", "2/3", 0.5], ["Sb", "1f", "2/3", "1/3", 0.5], ["I", "6l", 0.369, 0.0219, 0.7452]], "relaxed_in": "r²SCAN+rVV10", "starting_structure": "a calculated one from the Alexandria database"}, "ground_state": {"method": "r²SCAN+rVV10", "program": "our DFT code", "energy_above_hull_meV_per_atom": 47, "magnetic_order": "none"}, "notes_on_the_results": {"notes": ["Part of Tl 6p lies far down, among the s bands, which pull its lower mark down to −12.1 eV, and can pull its centre too, which comes out at −3.99 eV, so neither is given as a value.", "Part of Sb 5p lies far down, among the s bands, which pull its lower mark down to −10.1 eV, and can pull its centre too, which comes out at −3.95 eV, so neither is given as a value."]}, "run_times": {"this_property": ["Our DFT code, r²SCAN+rVV10 single point with density of states, 2 runs (9 atoms, 4×4×4 k-mesh, 8×8×8 k-mesh for the density of states): 18 to 59 s each on 16 vCPUs.", "Of these, the runs added for the analysis of the shells (methods run: r²SCAN+rVV10) used 16 vCPU-minutes.", "Of these, the runs added for the analysis of the band edges (methods run: r²SCAN+rVV10) used 4.8 vCPU-minutes.", "A calculation may also rest on runs that weren't added for it."]}}